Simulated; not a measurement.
{"film": "amorphous InGaZnO₄ of low density (4.75 g/cm³)", "defect": "an oxygen vacancy", "method": "Plane-wave PAW DFT in VASP 6.6.1, with the potentials In_d, Ga_d_GW, Zn, O and H, at 450 eV, in a periodic amorphous cell of about 72 metal atoms, made self-consistent at the one k-point (¼, ¼, ¼). Each run begins with a rough one in PBEsol, which in a charged cell gives a BRMIX warning, as it starts from neutral atoms. Every run is a single point at a structure that r²SCAN relaxed in our DFT code, in a cell that a learned potential had quenched. A defect's structure is a minimum from a search about one site. It needn't be the lowest there, nor its charge the stable one. The cell has one defect for about 100 O, and a uniform background cancels any charge. Its O are matched to the perfect film's by the least movement, which also names any vacant site, and a distance from the defect is from the nearest of that site and its H. r²SCAN and LAK are meta-GGAs, and HSE06 is a screened hybrid. A quadrupole coupling, as NMR sees it, is C_Q = eQV_zz/h, where V_zz is the largest principal value in size of the electric field gradient at the nucleus, with the atoms at rest and no spin. η is that tensor's asymmetry, from 0 to 1, and near 1 the sign of C_Q means little. Q is 2.85783 for ²H, −25.58 for ¹⁷O, 772 for ¹¹⁵In, 107 for ⁷¹Ga and 122 for ⁶⁷Zn, in mb (Pyykkö, Mol. Phys. 116, 1328, 2018), the last good to 8%. The cores are frozen, so their polarisation is left out. The atoms described are any H, any hydroxyl's O, the nearest metal to any H on metal and, where electrons are trapped, the nearby metal or pair of metals whose spheres gain most s electrons in r²SCAN. Beside an H, those must also match the metals that hold the electrons in our DFT code. If that leaves no O or no metal, the most changed one is added, which is that within 4 Å whose 1s level the defect moves most, up or down. In, Ga and Zn count as bonded to O within 2.65, 2.35 and 2.5 Å, and to H within 2.45, 2.2 and 2.25, and H to O within 1.3.", "film's_making": "The film is modelled by 8 cubic, periodic and stoichiometric cells of 168 atoms, with no surface and no hydrogen of their own. A learned potential cooled each from a melt, at 10 K/ps from 1,900 to 700 K, in a swollen box that it then released, which left it less dense, with wider voids. r²SCAN relaxed the cells to zero pressure, though a cube keeps a shear stress of about 1 GPa, and aged them: it put a vacancy (neutral, and +2) or a proton at each O, or a hydride beside each metal atom, relaxed, undid that and relaxed again, and kept any form that was over 0.04 eV lower with no O–O or metal–metal bond. A wider search can still find lower ones. A sputtered or ALD film isn't made so, and its structure may differ.", "known_errors": "Against PySCF's r²SCAN with all electrons in 11 small molecules, the gradients at In, Ga and Zn were on average 10 to 12% too small with the usual potentials, and 2 to 4% with semicore ones, which free the next s and p shells. With either they were about 4% too small at O, and 3% too large at H. In four cells of amorphous InGaZnO₄, semicore potentials raised In's by 10%, Ga's by 9% and Zn's by 4%. No value here is corrected for that. In five defects' cells with the usual potentials, a cutoff of 600 eV or four k-points moved an element's in r²SCAN by under 1% on average. No larger cell was tried, and no second code has repeated a film.", "lab_check": "Against seven measured couplings of Zn, Ga and O in crystalline oxides and hydroxides, r²SCAN's median miss was 20%, which misses our bar of 15%, LAK's 20% and HSE06's 18%. r²SCAN's were 20 to 26% too small at three Ga, 43% at the one Zn, and up to 17% too large at three O. With semicore potentials, which we tried afterwards, its median miss was 18%. We found none at In or H, or in a film.", "series": "Quadrupole couplings: oxygen vacancies in amorphous InGaZnO₄ of low density (4.75 g/cm³)", "cell": {"name": "cell 5, site 116", "atoms_with_no_defect": "In24 Ga24 Zn24 O96", "side_Å": 13.77, "film's_density_g/cm³": 4.75}, "charge": "0", "metals_about_the_vacant_site_in_the_perfect_film": "In3", "atoms_within_4_Å_of_the_defect_or_described_below,_by_their_numbers_in_this_cell,_xyz_in_Å": "the vacant site: 0.00 0.00 0.00; In 16: -0.39 -0.63 1.48; In 4: -0.40 1.83 -0.18; In 15: 1.05 -0.69 -1.57; O 127: 0.50 1.27 -2.04; O 111: -2.36 -1.34 0.48; O 107: 2.89 0.43 -0.90; O 126: -0.12 2.50 1.80; O 104: -0.53 -2.23 -2.10; Zn 71: -3.10 0.40 -0.22; O 125: -0.05 -2.73 1.52; O 115: -2.39 2.20 -0.66; O 105: 2.00 -2.54 -0.87; O 152: -1.98 0.04 2.76; Zn 56: 0.32 -3.36 -0.46; Zn 60: -2.41 -2.04 -1.36; O 98: 0.47 -0.50 3.55; O 92: 0.88 3.52 -0.43; In 3: 2.24 2.41 -1.65; O 150: -3.16 -0.40 -2.01; O 153: 3.54 -0.84 1.51", "nuclei": [{"nucleus": "¹⁷O of atom 127", "is": "the most changed O within 4 Å", "neighbours_(and_how_many_O_each_metal_has)": "In at 2.09 Å (5 O), In at 2.12 Å (5 O), In at 2.15 Å (4 O)", "from_the_defect_Å": 2.46, "in_the_perfect_film": "In at 2.08 Å (5 O), In at 2.16 Å (6 O), In at 2.17 Å (5 O)", "moved_from_there_Å": 0.28, "in_the_perfect_film_in_r²SCAN": {"C_Q_MHz": 3.57, "η": 0.67}, "C_Q_MHz": {"r²SCAN": 3.84, "LAK": 3.63, "HSE06": 3.87}, "η": {"r²SCAN": 0.64, "LAK": 0.66, "HSE06": 0.67}}, {"nucleus": "¹¹⁵In of atom 16", "is": "a metal with a share of the trapped electrons", "neighbours": "O at 2.13, 2.15, 2.25 and 2.33 Å; nearest metal In at 2.96 Å", "from_the_defect_Å": 1.65, "in_the_perfect_film": "O at 2.00, 2.08, 2.10, 2.15 and 2.25 Å; nearest metal Ga at 2.95 Å", "moved_from_there_Å": 0.38, "s_electrons_gained_in_r²SCAN": 0.11, "in_the_perfect_film_in_r²SCAN": {"C_Q_MHz": -211, "η": 0.96}, "C_Q_MHz": {"r²SCAN": -199, "LAK": -212, "HSE06": -216}, "η": {"r²SCAN": 0.89, "LAK": 0.82, "HSE06": 0.83}}, {"nucleus": "¹¹⁵In of atom 4", "is": "a metal with a share of the trapped electrons", "neighbours": "O at 2.08, 2.11, 2.14 and 2.15 Å; nearest metal In at 2.96 Å", "from_the_defect_Å": 1.88, "in_the_perfect_film": "O at 2.07, 2.09, 2.11, 2.14 and 2.17 Å; nearest metal Ga at 2.96 Å", "moved_from_there_Å": 0.3, "s_electrons_gained_in_r²SCAN": 0.05, "in_the_perfect_film_in_r²SCAN": {"C_Q_MHz": 115, "η": 0.34}, "C_Q_MHz": {"r²SCAN": 124, "LAK": 113, "HSE06": 128}, "η": {"r²SCAN": 0.61, "LAK": 0.67, "HSE06": 0.66}}], "other_atoms_within_4_Å": {"columns": "the atom (and its neighbours), its distance from the defect in Å, C_Q in MHz in the perfect film in r²SCAN, the same here in r²SCAN, LAK and HSE06, and η here in r²SCAN", "rows": ["In 15 (5 O, was 6 O) 2.01 220 -257 -251 -274 0.46", "O 111 (In2Zn2) 2.76 -1.91 -1.87 -1.70 -2.00 0.64", "O 107 (In2Ga2) 3.05 2.41 1.88 1.84 1.93 0.91", "O 126 (In2Ga) 3.09 3.16 3.17 2.86 3.31 0.59", "O 104 (InGaZn2) 3.11 3.45 3.61 3.36 3.76 0.65", "Zn 71 (4 O) 3.13 29.4 28.4 28.9 28.6 0.07", "O 125 (In2GaZn) 3.13 -1.95 1.97 1.85 2.03 0.93", "O 115 (InZn3) 3.31 2.96 2.75 2.56 2.88 0.44", "O 105 (InZn3) 3.35 -1.28 -1.23 -1.17 -1.24 0.60", "O 152 (In2Ga) 3.40 3.28 3.39 3.02 3.60 0.46", "Zn 56 (4 O) 3.40 -39.7 -40.4 -40.5 -42.5 0.64", "Zn 60 (4 O) 3.44 -5.9 -5.3 -5.3 -5.6 0.07", "O 98 (InGa2) 3.62 5.31 5.52 5.06 5.73 0.28", "O 92 (In2Ga) 3.66 -3.91 -4.19 -3.95 -4.29 0.43", "In 3 (5 O) 3.68 412 404 395 429 0.51", "O 150 (GaZn2) 3.77 4.69 4.50 4.21 4.64 0.93", "O 153 (Ga2Zn) 3.94 5.07 4.97 4.67 5.11 0.42"]}, "run_times": ["r²SCAN ground state, with core levels and field gradients, in VASP, 2 runs (167 to 168 atoms): 714 to 758 s each on 16 vCPUs (Intel Xeon).", "LAK ground state, with core levels and field gradients, in VASP (167 atoms): 895 s on 16 vCPUs (AMD EPYC).", "HSE06 ground state, with core levels and field gradients, in VASP (167 atoms): 3,674 s on 16 vCPUs (AMD EPYC)."]}